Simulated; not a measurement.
{"formula": "Dy2RhSi3", "space_group": "P6_3/mmc", "property": "plasma frequency and Fermi velocity", "method": {"name": "r²SCAN", "program": "Our DFT code and BoltzTraP2 26.3.1", "known_error": "In our tests on 28 metals, its plasma frequencies missed the measured ones by 13% in the median and were mostly too high, most of all in the magnets Fe and FeSn, at 1.7 and 2.6 times the measured."}, "notes": ["BoltzTraP2 interpolated the bands from 270 irreducible k-points. The sums over the Fermi surface are at 300 K, without spin–orbit coupling. The plasma frequency is Drude's, unscreened. All electrons are taken to have one mean free path λ, which isn't calculated. Correlations that make electrons heavier are left out.", "The remaining notes are on the crystal's structure and ground state.", "Dy is calculated as trivalent, with its 4f electrons held in the core, so their moment and levels are left out. Its PAW file is pslibrary's, regenerated with an added f projector that was set by agreement with VASP."], "values": {"plasma_frequency_eV": 2.76, "rms_fermi_velocity_1e5_m_per_s": 4.79, "resistivity_times_mean_free_path_1e-16_ohm_m2": 33.5, "lowest_plasma_frequency_eV": 2.7, "highest_plasma_frequency_eV": 2.79, "resistivity_times_mean_free_path_along_best_axis_1e-16_ohm_m2": 30.9, "resistivity_times_mean_free_path_along_worst_axis_1e-16_ohm_m2": 35.0}, "structure": {"cell": {"a": 8.13, "c": 7.905}, "sites": [["Dy", "2b", 0, 0, 0.25], ["Dy", "6h", 0.4925, 0.985, 0.25], ["Rh", "4f", "1/3", "2/3", 0.53], ["Si", "12k", 0.1671, 0.3342, 0.5]], "relaxed_in": "r²SCAN", "starting_structure": "a calculated one from the Materials Project"}, "ground_state": {"method": "r²SCAN", "program": "our DFT code", "energy_above_hull_meV_per_atom": 0, "magnetic_order_without_4f_moments": "none"}, "notes_on_the_results": {"notes": ["The plasma frequency is 2.79 eV in the ab plane and 2.70 along c, with a root mean square of 2.76. On their own k-mesh, these sums have 0.24 states per eV and atom at the Fermi level.", "The resistivity times λ is 35.0 × 10⁻¹⁶ Ω m² in the ab plane and 30.9 along c, with a harmonic mean of 33.5."]}, "run_times": {"this_property": ["Our DFT code, r²SCAN single point with band energies, 7 runs (24 atoms, 5×5×5 k-mesh): from 18 s (bands at 50 k-points) to 46 s (bands at 320 k-points) on 16 vCPUs (AMD EPYC), summing to 4.1 min.", "BoltzTraP2, band interpolation and Boltzmann transport, 4 runs (24 atoms, 7 bands): from 3 s (28 irreducible k-points) to 4 s (270 irreducible k-points) on 4 vCPUs (AMD EPYC), summing to 14 s.", "Together these used 67 vCPU-minutes."]}}